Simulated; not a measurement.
{"formula": "TlMnTiTe3", "space_group": "P2_1/m", "property": "effective masses", "method": {"name": "r²SCAN+rVV10 without spin–orbit coupling or phonons, as the bare bands' conductivity masses, averaged over each edge's carriers at 300 K", "program": "The DFT code and BoltzTraP2 26.3.1", "known_error": "We have no test on magnets, whose masses depend strongly on the functional."}, "notes": ["A carrier's mass is the harmonic mean over directions.", "The distance to the next band is the least at one k-point, among the states within 0.1 eV of the edge.", "Spin–orbit coupling on its heavy atoms can change the masses markedly.", "The moments are held in their order, which a real crystal may have lost at 300 K. Another order, even of nearly the same energy, can halve or double a heavy mass.", "The remaining notes are on the crystal's structure and ground state.", "Without a U, the gap in r²SCAN+rVV10 of a compound with moments on an open d shell can be several times too narrow.", "With spin–orbit coupling a gap in r²SCAN+rVV10 is usually too narrow, so it needn't be nearer the real one than the gap without.", "r²SCAN+rVV10 can choose the wrong magnetic order, or give one to a crystal that really has none."], "caution": "Some of these results are doubtful; see the notes after them.", "values": {"electron_mass_mₑ": 1.2, "electron_masses_by_direction_mₑ": {"along a": 0.44, "normal to the ab plane": 11, "along b": 12}, "electron_density_of_states_mass_mₑ": 3.3, "effective_density_of_conduction_states_at_300_K_per_cm3": 1.5e+20, "distance_to_the_next_conduction_band_of_its_spin_eV": 0.0, "hole_mass_mₑ": 1.5, "hole_masses_by_direction_mₑ": {"at 22° from [101]": 0.85, "along b": 1.4, "at 13° from [10−1]": 14}, "hole_density_of_states_mass_mₑ": 3.5, "effective_density_of_valence_states_at_300_K_per_cm3": 1.7e+20, "distance_to_the_next_valence_band_of_its_spin_eV": 0.0}, "structure": {"cell": {"a": 4.097, "b": 10.851, "c": 7.797, "beta": 103.86}, "sites": [["Tl", "2e", 0.2201, 0.25, 0.4866], ["Mn", "2e", 0.4943, 0.25, 0.0783], ["Ti", "2a", 0, 0, 0], ["Te", "2e", 0.8988, 0.25, 0.8539], ["Te", "4f", 0.3708, 0.5412, 0.7413]], "relaxed_in": "r²SCAN+rVV10", "starting_structure": "a calculated one from the Open Quantum Materials Database"}, "ground_state": {"method": "r²SCAN+rVV10", "program": "dft", "energy_above_hull_meV_per_atom": 19, "magnetic_order": "antiferromagnetic"}, "notes_on_the_results": {"notes": ["The gap of these bands, 0.44 eV, is well under HSE06's, 1.12, but HSE06 can overstate the gaps of such compounds, so either may be the nearer.", "The real crystal may be a metal, without these band edges.", "The magnetic cell is twice as large as the crystal's primitive cell. That folds the bands, so the next band can be the same one, brought from another wavevector.", "The remaining notes are on the crystal's structure and ground state.", "The crystal's relaxation began in space group Cmcm with 12 atoms in the primitive cell, and didn't keep that symmetry.", "The ground state's band edges weren't searched for again with spin–orbit coupling, so its gap with that may be too wide."]}, "run_times": {"this_property": ["r²SCAN+rVV10 single point with band energies, 7 runs (24 atoms, 60 k-points, spin-polarised): from 63 s (bands at 1 k-point) to 7.2 min (bands at 320 k-points) on 16 vCPUs (Intel Xeon), summing to 27 min.", "BoltzTraP2, band interpolation and Boltzmann transport (24 atoms, 18 bands, 743 irreducible k-points): 23 s on 4 vCPUs (Intel Xeon).", "Together these used 7.2 vCPU-hours."]}}